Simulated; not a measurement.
{"formula": "SrCaGe2", "space_group": "Pmc2_1", "property": "plasma frequency and Fermi velocity", "method": {"name": "r²SCAN", "program": "The DFT code and BoltzTraP2 26.3.1", "known_error": "In our tests on 28 metals, its plasma frequencies missed the measured ones by 13% in the median and were mostly too high, most of all in the magnets Fe and FeSn, at 1.7 and 2.6 times the measured."}, "notes": ["BoltzTraP2 interpolated the bands from 177 irreducible k-points. The sums over the Fermi surface are at 300 K, without spin–orbit coupling. The plasma frequency is Drude's, unscreened. All electrons are taken to have one mean free path λ, which isn't calculated. Correlations that make electrons heavier are left out."], "structure": {"cell": {"a": 4.082, "b": 6.016, "c": 8.697}, "sites": [["Sr", "2a", 0, 0.133, 0], ["Ca", "2b", 0.5, 0.367, 0.3626], ["Ge", "2a", 0, 0.3797, 0.6406], ["Ge", "2b", 0.5, 0.1405, 0.7182]], "relaxed_in": "r²SCAN", "starting_structure": "a calculated one from the Alexandria database"}, "values": {"plasma_frequency_eV": 2.2, "rms_fermi_velocity_1e5_m_per_s": 3.93, "resistivity_times_mean_free_path_1e-16_ohm_m2": 45.3, "lowest_plasma_frequency_eV": 1.71, "highest_plasma_frequency_eV": 2.47, "resistivity_times_mean_free_path_along_best_axis_1e-16_ohm_m2": 34.9, "resistivity_times_mean_free_path_along_worst_axis_1e-16_ohm_m2": 60.2}, "ground_state": {"method": "r²SCAN", "program": "dft", "energy_above_hull_meV_per_atom": 29, "magnetic_order": "none"}, "notes_on_the_results": {"notes": ["The plasma frequency is 2.47 eV along a, 2.34 along c and 1.71 along b, with a root mean square of 2.20. On their own k-mesh, these sums have 0.32 states per eV and atom at the Fermi level.", "The resistivity times λ is 34.9 × 10⁻¹⁶ Ω m² along a, 47.9 along c and 60.2 along b, with a harmonic mean of 45.3."]}, "run_times": {"this_property": ["r²SCAN single point with band energies (8 atoms, 210 k-points, bands at 72 k-points): 32 s on 4 vCPUs (AMD EPYC).", "r²SCAN single point with band energies, 2 runs (8 atoms, 210 k-points): 14 s (bands at 177 k-points) and 22 s (bands at 320 k-points) on 16 vCPUs (AMD EPYC).", "BoltzTraP2, band interpolation and Boltzmann transport, 2 runs (8 atoms, 6 bands): 3 s (72 irreducible k-points) and 3 s (177 irreducible k-points) on 4 vCPUs (AMD EPYC).", "Together these used 12 vCPU-minutes."]}}